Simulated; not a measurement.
{"formula": "Ba12MgAu5", "space_group": "Immm", "property": "magnetic ground state among collinear orders", "method": {"name": "r²SCAN", "program": "dft", "known_error": "On metals with no moment on V to Ni or in an f shell in our tests, it told rightly whether a magnet has a net moment or is an antiferromagnet in 4 of 7, gave moments to 7 of 18 that have no magnetic order, and made weak magnets' moments several times too large. Its competing phases and elements may have used any of our builds. Put on one zero, their energies agreed within 0.13 meV per atom in nine of ten, but about one magnetic run in fifty ended in another state."}, "notes": ["The moments are spins alone, and a site's is that within a sphere whose radius is about 0.4 of its atom's shortest bond.", "A label such as Ba1 counts that element's sites, in the structure's order.", "The values with spin–orbit coupling rest on a further run, with no atom moved and the spins started along c. All the others leave it out.", "The polarisation is averaged over about 0.1 eV.", "r²SCAN can give a metal moments that are too large, or that the real one lacks, and can choose the wrong order."], "caution": "Some of these results are doubtful; see the notes after them.", "values": {"magnetic_order": "ferromagnetic", "kind_of_order_is_decided_in_this_method": false, "net_moment_μB_per_formula_unit": 1.08, "magnetisation_T": 0.016, "site_moments_μB": {"Ba1": 0.04, "Mg": 0.23, "Au2": -0.05}, "spin_polarisation_at_fermi_level_percent": 1, "with_spin_orbit": {"sizes_of_spin_moments_μB": {"Mg": 0.23}, "net_spin_moment_μB_per_formula_unit": 1.49}, "without_it_on_the_same_k_points": {"sizes_of_spin_moments_μB": {"Mg": 0.24}, "net_spin_moment_μB_per_formula_unit": 1.25}, "list_of_orders": [{"order": "parallel spins", "energy_meV_per_magnetic_atom": 0}, {"order": "parallel spins (0.2 μB on only half of the Mg)", "energy_meV_per_magnetic_atom": 10.2}, {"order": "no moments", "energy_meV_per_magnetic_atom": 236}]}, "structure": {"cell": {"a": 10.943, "b": 11.735, "c": 12.192}, "sites": [["Ba", "8l", 0, 0.179, 0.283], ["Ba", "8m", 0.3162, 0, 0.1642], ["Ba", "8n", 0.2094, 0.3274, 0], ["Mg", "2a", 0, 0, 0], ["Au", "2c", 0.5, 0.5, 0], ["Au", "4h", 0, 0.3414, 0.5], ["Au", "4j", 0.5, 0, 0.376]], "relaxed_in": "r²SCAN", "starting_structure": "a calculated one from the Alexandria database"}, "ground_state": {"method": "r²SCAN", "program": "dft", "energy_above_hull_meV_per_atom": 28}, "notes_on_the_results": {"notes": ["A rougher run with slight opposed spins ended close enough in energy to parallel spins that those may not be the lowest, so the kind of order isn't decided.", "By their coarse meshes of k-points, the list's energies can be several meV off.", "This is the lowest state found from four collinear starts. The list's distances and energies, per Mg, are from rougher runs with fewer k-points, on the structure relaxed from parallel spins. With the two compared states relaxed and with the full k-points, the best other state lies 207 meV per Mg higher. Most of the moment lies outside the spheres of the atoms that count as magnetic, so these energies aren't couplings between those atoms' spins. One rougher run, whose opposed spins are slight within the atomic spheres, ended 34 meV per Mg above parallel spins, and isn't counted among the other states. So parallel spins may lead by less or not at all."]}}